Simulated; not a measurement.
{"film": "amorphous In–Ga–Zn oxide (In:Ga:Zn = 1:4:1)", "defect": "an added H₂ molecule", "series": "H₂ molecules in amorphous In–Ga–Zn oxide (In:Ga:Zn = 1:4:1), from site to site", "method": "Plane-wave PAW DFT in our DFT code, at the one k-point (¼, ¼, ¼) and at the film's own fixed lattice. r²SCAN found the structures, with the middle of a smooth cutoff at 330 eV in the searches and then at 540 eV. HSE06, DD-PBE0 and HISS are single points at those structures, at 510 eV. DD-PBE0 has 1/ε∞ = 0.294 of exact exchange, by the film's calculated ε∞, and HISS is a double range-separated hybrid. An even number of electrons was relaxed without spin, and then tested for a lower magnetic state in r²SCAN, but in the hybrids only at saddles with a narrow gap. \"HSE06, relaxed\" is no single point, but has each structure converged again in HSE06. At each charge DFT relaxed starting structures about the site, and for a full shell that stayed there a learned potential proposed more. The lowest form at the site was taken, which needn't be the lowest in the cell. Where hops were searched, it then settled, step by step, into any lower minimum that it reaches with its electrons kept, either over less than 0.2 eV or, if that minimum is no hop away, by a way no higher than its lowest hop. Values are for the settled form unless they say otherwise. Only intact H₂ was searched, and a split pair may lie lower. Its turning is treated as a harmonic vibration, which is crude in a wide void. A formation energy has the Fermi level at the conduction edge, counts O from ½O₂ and H from ½H₂ at rest, and has Kumagai and Oba's correction for a charge's images. A level (q/q′) is the Fermi level at which those charges tie. Levels are counted from the same method's conduction edge in the perfect cell, with its atoms at rest, so a negative one is in the gap and a positive one in the band. That edge is at Γ, from a 2×2×2 mesh. Electrons that spread over more than a quarter of the atoms are the band's, and give no value. Atoms' shares and charges, lengths and harmonic wavenumbers are r²SCAN's. A free energy adds the ideal gas and three modes for each atom that comes or goes, and no other change in the film's vibrations or edges. To see whether the glass itself had relaxed, each full shell's form was undone, with any missing O put back in the best of up to 25 holes. A form one hop away wasn't, and may include such a gain. It's the end of one of the lowest few hops, and others may end lower. In, Ga and Zn count as bonded to O within 2.65, 2.35 and 2.5 Å, and to H within 2.45, 2.2 and 2.25. A bond to O is broken or made if it passes that by 0.15 Å on both sides. Coordinates are in Å from the O, the vacant site, the H or the middle of two H.", "film's_making": "The film is modelled by 8 cubic, periodic and stoichiometric cells of 174 atoms, with no surface and no hydrogen of their own. A learned potential cooled each from a melt, at 10 K/ps from 1,900 to 700 K, at no pressure. r²SCAN relaxed the cells to zero pressure, though a cube keeps a shear stress of about 1 GPa, and aged them: it put a vacancy (neutral, and +2) or a proton at each O, or a hydride beside each metal atom, relaxed, undid that and relaxed again, and kept any form that was over 0.04 eV lower with no O–O or metal–metal bond. A wider search can still find lower ones. A sputtered or ALD film isn't made so, and its structure may differ.", "known_errors": "At 34 sites r²SCAN's search was repeated with twice the effort and another seed. Of their 60 forms, 49 kept their energy within 0.05 eV. Seven came out lower, by up to 0.4 eV (about 30% of r²SCAN's gap), and four higher, by up to 0.75. Forms in five compositions were relaxed again in cells eight times as large, in r²SCAN at the lower cutoff and with no new search. Some bare vacancies then gave their electrons to the band, and fell by 0.4 to 1.5 eV (30% of r²SCAN's gap or more), so the small cell can hold forms that a film wouldn't. They were all three neutral ones whose filled level lay within 0.3 eV of the conduction edge, three of 13 from there to 0.7, and seven of nine at +1 within 0.6, but none of 13 deeper forms. With electrons kept at the defect, 39 levels moved by 0.05 eV (root mean square; 4% of that gap), and 81 formation energies by 0.06, but 20 others, in which more than five atoms move over 0.5 Å, by 0.18 (15%). At the same structures, 16 r²SCAN levels differed in VASP by 0.04 eV, and 40 formation energies by 0.07 (root mean squares; 3 and 5% of the gap). From each method's conduction edge, 29 levels lay on average 0.57 eV higher in r²SCAN than in the RPA with G₀W₀'s edge, and 0.40 higher in HSE06 (19 and 14% of G₀W₀'s gap). DD-PBE0's and HISS's differed from the RPA's by 2 and 5% of it (root mean squares), though their gaps are 17% wider.", "lab_check": "We found no measured energy of H₂ in such a film, so that is unchecked. In crystalline ZnO, r²SCAN's harmonic H–H stretch was 1.4% under the one that measured lines imply.", "cell": {"atoms": "In12 Ga48 Zn12 O102", "side_Å": 12.86, "film's_density_g/cm³": 5.53}, "site": "cell 5, site 155, an O that was chosen beside its cell's widest void", "cell's_gap_eV": {"r²SCAN": 1.69, "HSE06": 2.87, "DD-PBE0": 4.02, "HISS": 3.81, "HSE06, relaxed": 2.9}, "charges": [{"charge": "0", "starting_structures": "32, of which 8 went to another place or bonding", "hydrogen_is": "H₂", "hydrogen": [{"nearest_O_Å": 2.265, "other_H_Å": 0.747, "Bader_charge_e": -0.02}, {"nearest_O_Å": 2.361, "other_H_Å": 0.747, "Bader_charge_e": 0.0}], "from_the_chosen_site_Å": 2.57, "film's_change": {"furthest_move": "O by 0.08 Å"}, "atoms_within_3.5_Å_xyz": "H 0.09 0.12 0.34; H -0.09 -0.12 -0.34; In -1.04 -2.23 0.77; O -1.95 0.48 -1.67; O 0.75 1.58 1.95; O 2.40 -0.47 -1.02; O -1.75 -0.61 1.99; O -1.04 2.70 -0.18; O -1.02 -2.28 -1.51; O 0.89 -2.78 0.18; Ga 2.34 -1.74 0.45; Ga 0.60 2.97 0.72; O 1.70 2.55 -0.74; Ga -1.33 2.20 -1.96; Ga 2.95 1.21 -0.60; O 2.23 -1.02 2.14; In -0.87 0.93 3.20; O 0.55 -0.07 -3.45; Ga 2.36 0.78 2.46", "H's_wavenumbers_cm⁻¹": [4314, 620, 500, 443, 424, 257], "formation_energy_eV": {"r²SCAN": 0.19, "HSE06": 0.29, "DD-PBE0": 0.27, "HISS": 0.21, "HSE06, relaxed": 0.29}, "to_add_for_a_free_energy_eV": {"for its H, against 0.05 bar of H₂": {"100 °C": 0.61, "250 °C": 0.82, "400 °C": 1.03}}}], "note_on_the_runs": "A run of rough relaxations has up to four, with the time of all and the steps of the longest.", "run_times": ["rough r²SCAN relaxations of a search, in our DFT code, 11 runs (174 to 176 atoms): 72 to 778 s each on 4 vCPUs (AMD EPYC, Intel Xeon).", "relaxations with a learned potential, and not DFT (176 atoms): 7 s on one shared H100.", "r²SCAN relaxation and single point, in our DFT code, 2 runs (174 to 176 atoms): 364 to 642 s each on 8 vCPUs (Intel Xeon).", "single points in HSE06, DD-PBE0, HISS, with the search for lower states, in our DFT code, 2 runs (174 to 176 atoms): 41 to 61 s each on one H100.", "HSE06 relaxation and single point, in our DFT code, 2 runs (174 to 176 atoms): 23 to 37 s each on one H100.", "r²SCAN force constants by finite differences, in our DFT code (176 atoms): 342 s on 8 vCPUs (AMD EPYC).", "the molecule H₂ in each method, in our DFT code (2 atoms): 68 s on one H200.", "single points in r²SCAN, HSE06, DD-PBE0, HISS, with the search for lower states, in our DFT code (174 atoms): 129 s on one H100.", "single points in HSE06, with the search for lower states, in our DFT code (174 atoms): 39 s on one H100."]}